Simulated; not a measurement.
{"formula": "Pd3Pt5", "space_group": "P4/mmm", "property": "magnetocrystalline anisotropy and orbital moments", "method": {"name": "r²SCAN with spin–orbit coupling, in the projected form, by second variation, summed by tetrahedra", "program": "dft", "known_error": "On 20 ferromagnetic metals in our tests, given their measured structures and orders, it had the measured easy direction for 16 and the anisotropy constant within a factor of two for 10, but another order can reverse its sign. r²SCAN has no unique form for spins that can tilt. On 60 random magnets with small cells, in the DFT code but with smearing, older PAW data and coarser k-meshes, the spin–orbit part in its multicollinear form, which we trust less, differed from the projected form's by a median of 21%, and had the other sign for 6. In the projected form, second variation came within 10% of self-consistent runs for 56 of the 58 of those that had both."}, "notes": ["With so heavy an element, second variation can be a third off a self-consistent result.", "The anisotropy is for 0 K, and includes the dipolar energy. We haven't tested the orbital moments against measurements.", "An element's sites are numbered as they come in the structure."], "caution": "The crystal's structure or ground state is in some doubt; see the notes after the results.", "structure": {"cell": {"a": 2.771, "c": 15.78}, "sites": [["Pd", "1a", 0, 0, 0], ["Pd", "2h", 0.5, 0.5, 0.3753], ["Pt", "1b", 0, 0, 0.5], ["Pt", "2g", 0, 0, 0.2506], ["Pt", "2h", 0.5, 0.5, 0.1249]], "relaxed_in": "r²SCAN", "starting_structure": "a calculated one from the Alexandria database"}, "values": {"anisotropy_constant_MJ_per_m3": 0.99, "anisotropy_energy_meV_per_magnetic_atom": 0.093, "easy_axis": "c", "direction_is_clear_of_the_k_point_error": true, "spin_magnetisation_T": 0.2, "orbital_moments_μB": {"spins along c": {"Pd1": 0.015, "Pd2": 0.006, "Pt1": 0.074, "Pt2": 0.058, "Pt3": 0.056}, "spins along a": {"Pd1": -0.01, "Pd2": -0.013, "Pt1": 0.108, "Pt2": 0.077, "Pt3": 0.074}}}, "ground_state": {"method": "r²SCAN", "program": "dft", "energy_above_hull_meV_per_atom": 13, "magnetic_order": "ferromagnetic", "kind_of_order_is_decided_in_this_method": false}, "notes_on_the_results": {"notes": ["Spin–orbit coupling is added to the collinear state by second variation. In r²SCAN the spin moments within atomic spheres are Pd1 0.27, Pd2 0.27, Pt1 0.26, Pt2 0.27, Pt3 0.27 μB. The magnetic atoms are taken to be those of Pd1, Pd2, Pt1, Pt2 and Pt3.", "The easy axis is c. Spins at right angles to it, along a, cost 0.093 meV per magnetic atom more, so K = 0.99 MJ/m³, to within about 0.20 from the k-points and how they are summed. Within the plane, a is easier than [110] by 0.019 meV per magnetic atom.", "In meV per magnetic atom, the energy along a less that along c is made of +0.112 from spin–orbit coupling in second variation with smearing, −0.018 from removing the smearing and +0.000 from the dipolar fields between the atoms (without a sample's shape). Half the change in each element's spin–orbit energy is Pd −0.002, Pt −0.027. That splits what two elements cause together equally between them, and would add up to the first part if second order were exact. Here the shares add up to −0.029, which is far from it, so they are at best a rough guide to which element causes the anisotropy.", "Orbital moments are means over a site's atoms, projected on orthogonalised (Löwdin) atomic orbitals, in second variation, and positive where parallel to the atom's spin.", "The anisotropy field 2|K|/M would be 12.6 T and the hardness 5.63, but no field, magnetic hardness or energy product is given as a value where μ₀M is under 0.2 T.", "The dipolar part is summed over the spin density of the run without spin–orbit coupling. It leaves out each atom's field on itself, taking an atom to be all the points that lie nearest to it.", "In its projected form, r²SCAN sees the spin density only along the direction that is being tested, so a tilt of the spins away from that direction has no exchange field.", "By the DFT code's own check, second variation's spin–orbit part may be off even in sign, through terms of higher order in the coupling or too coarse a k-mesh.", "The finest k-mesh has 13,689 points. The directions' energies are summed on it by tetrahedra, which have no smearing but converge more slowly with the k-mesh. The density, the spin and orbital moments and the elements' shares have a Gaussian smearing of 0.1 eV. The PAW data and the cutoff, of 627 eV, are the defaults of the DFT code.", "The remaining notes are on the crystal's structure and ground state.", "The crystal lies 13 meV per atom above another structure of this formula, one from Alexandria in space group R-3m.", "The magnetic order is undecided, since the lowest states are too close to rank with confidence. DFT often gives a metal weak moments that the real one lacks, so this one's may not be real.", "The ground state leaves out spin–orbit coupling, which is strong on Pt, and can change or remove the moments, and with them the order and any gap."]}, "run_times": {"this_property": ["r²SCAN single point (8 atoms, 507 k-points, spin-polarised): 36 s on 4 vCPUs (Intel Xeon).", "NumPy and SciPy, dipolar sum over the spin density: 4 s on 4 vCPUs (Intel Xeon).", "r²SCAN single point with force-theorem magnetic anisotropy, continued from the converged state, 2 runs (8 atoms, 507 k-points, spin-polarised): 4.6 min (4,056-point k-mesh for the non-self-consistent bands) and 9.0 min (13,689-point k-mesh for the non-self-consistent bands) on 4 vCPUs (Intel Xeon).", "Together these used 57 vCPU-minutes."]}}